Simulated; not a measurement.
{"formula": "VIr3Ga2", "space_group": "P4/mmm", "property": "Mössbauer parameters", "of": {"nucleus": "193Ir"}, "method": {"name": "r²SCAN", "program": "dft", "known_error": "These runs use the DFT code's usual PAW data, as the ground state did."}, "notes": ["The hyperfine field rests on the calculated magnetic order, leaves out its orbital and dipolar parts, which can be as large, and isn't given as a value. It has hardly been tested at this nucleus, and may be several times off.", "Spin–orbit coupling is left out, which can move the gradients at and beside Ir. In our tests it moved some heavy elements' by next to nothing, and Bi's in Bi₂Se₃ by over half.", "The gradients are those of the magnetic state, whose order, uneven filling of the orbitals or slight distortion can give a site a gradient or an asymmetry that the structure's symmetry forbids.", "The line was fitted to shifts from −2.26 to +0.26 mm/s, so one outside that range may be further off.", "The remaining notes are on the crystal's structure and ground state.", "r²SCAN can give a metal moments that are too large, or that the real one lacks, and can choose the wrong order."], "caution": "The crystal's structure or ground state is in some doubt; see the notes after the results.", "structure": {"cell": {"a": 2.865, "c": 10.108}, "sites": [["V", "1a", 0, 0, 0], ["Ir", "1d", 0.5, 0.5, 0.5], ["Ir", "2h", 0.5, 0.5, 0.1717], ["Ga", "2g", 0, 0, 0.337]], "relaxed_in": "r²SCAN", "starting_structure": "a calculated one from the Alexandria database"}, "values": {"sites": {"Ir1": {"isomer_shift_mm_per_s": -1.01, "quadrupole_splitting_mm_per_s": 2.86, "Vzz_1e21_V_per_m2": 18.6, "asymmetry": 0.0, "Vzz_axis": "along c", "contact_hyperfine_field_T": null}, "Ir2": {"isomer_shift_mm_per_s": 0.29, "quadrupole_splitting_mm_per_s": 1.99, "Vzz_1e21_V_per_m2": 12.9, "asymmetry": 0.01, "Vzz_axis": "along c", "contact_hyperfine_field_T": null}}, "mean_isomer_shift_mm_per_s": -0.14}, "ground_state": {"method": "r²SCAN", "program": "dft", "energy_above_hull_meV_per_atom": 46, "magnetic_order": "antiferromagnetic"}, "notes_on_the_results": {"notes": ["The parameters are for atoms at rest. Velocities are for the γ ray of 73 keV. The splitting has the sign of eQVzz, for the ground level's tabulated quadrupole moment Q of +751 mb (Stone, IAEA, INDC(NDS)-0833, 2021). A site's number counts its element's sites in the structure's order.", "At Ir1 the calculation gives a contact hyperfine field of size 8.4 T.", "At Ir2 the calculation gives a contact hyperfine field of size 12.8 T.", "By Löwdin's projections in the DFT code, Ir1's d orbitals hold 8.16 electrons, and dxy + dx²−y² − (dxz + dyz)/2 − dz² is −0.03, with z along the axis of Vzz; Ir2's d orbitals hold 8.05 electrons, and dxy + dx²−y² − (dxz + dyz)/2 − dz² is −0.09, with z along the axis of Vzz. These counts move charge from anions to cations, so they compare only between sites with like neighbours, and to about 0.03 electron. A positive imbalance makes Vzz more positive, but uneven p orbitals, which aren't counted, often outweigh it.", "The isomer shift is against Ir metal, from the density at the nucleus by a straight line that is fitted to the measured shifts of 7 sites. So few sites make the known error itself unsure, and five of them are complex ions, which we calculated in salts of our own choice.", "The remaining notes are on the crystal's structure and ground state.", "In its magnetic order, a distortion shifts atoms by up to 0.03 Å, which is averaged out in the structure that is given."]}, "run_times": {"this_property": ["r²SCAN single point with electric field gradients (24 atoms, 600 k-points, spin-polarised): 5.2 min on 16 vCPUs (Intel Xeon).", "r²SCAN single point with electric field gradients on a coarser k-mesh as a check (24 atoms, 280 k-points, spin-polarised): 91 s on 16 vCPUs (Intel Xeon).", "r²SCAN single point (24 atoms, 288 k-points, spin-polarised): 81 s on 16 vCPUs (AMD EPYC).", "Together these used 2.1 vCPU-hours."]}}